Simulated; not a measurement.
{"formula": "Rb3Cd2Cl4F3", "space_group": "Imm2", "property": "orbital make-up of the electronic states", "method": {"name": "r²SCAN+rVV10, with Löwdin's projections of the states", "program": "our DFT code", "known_error": "In our tests on 61 crystals, our DFT code and VASP agreed within 0.05 eV on a centre and 1 point on a share nine times in ten, but another choice of orbitals often changes a share by 10 to 60% of itself, and typically moves a centre by 0.1 eV, or by 0.3 for an early metal's d and 0.7 for a metal's p."}, "notes": ["Our DFT code projects the states on free atoms' orbitals, made orthogonal by Löwdin's method, and our own script averages over energy, so counts and shares are approximate.", "A shell's centre is the mean energy of the middle 80% of its filled states, over all its element's atoms, and its marks are the means around their 10% and 90% points. Its count includes its share of the bonds, so a formally empty shell has one too.", "What a shell has below the lowest energy that is counted, as in the 2s bands of N, O and F, is left out, so its count can be short.", "In our tests against measurement (in arXiv:1505.05245 and arXiv:2007.11150), r²SCAN put the d states of Zn and Cd 1.6 to 3.2 eV too high.", "Energies are from the valence-band top, and states are counted down to −12 eV, or −17 for Rb 4p and Cd 4d. A shell may have gaps between its marks, so its centre is a mean and needn't be a level. Weight in a distant band can pull a mark far out, and the centre too.", "The shares of the highest filled and the lowest empty state are means over any states that are degenerate with them. Those within 0.3 eV can differ, since a flatter band nearby can outweigh that state.", "These states are calculated without spin–orbit coupling, which would split Rb 4p.", "The remaining notes are on the crystal's structure and ground state.", "The gap of a halide in r²SCAN+rVV10 is typically 25 to 35% too narrow, by our tests."], "caution": "Some of these results are doubtful; see the notes after them.", "structure": {"cell": {"a": 4.432, "b": 25.374, "c": 5.209}, "sites": [["Rb", "2a", 0, 0, 0], ["Rb", "4d", 0, 0.1807, 0.1089], ["Cd", "4d", 0, 0.4119, 0.1201], ["Cl", "4d", 0, 0.3085, 0.117], ["Cl", "4d", 0, 0.4123, 0.6289], ["F", "2b", 0, 0.5, 0.1503], ["F", "4d", 0, 0.0874, 0.6518]], "relaxed_in": "r²SCAN+rVV10", "starting_structure": "a calculated one from the Alexandria database"}, "values": {"filled_shells": {"Rb 4p": {"electrons_per_atom": 6.0, "centre_eV": -8.29, "lower_mark_eV": -8.5, "upper_mark_eV": -8.0}, "Cd 4d": {"electrons_per_atom": 10.0, "centre_eV": -5.89, "lower_mark_eV": -6.4, "upper_mark_eV": -4.4}, "Cl 3p": {"electrons_per_atom": 5.7, "centre_eV": -1.01, "lower_mark_eV": -2.8, "upper_mark_eV": -0.4}, "F 2p": {"electrons_per_atom": 5.8, "centre_eV": -1.88, "lower_mark_eV": -4.1, "upper_mark_eV": -1.0}}, "shares_within_0.3_eV_of_the_valence_band_top_percent": {"Cl 3p": 63, "F 2p": 23, "Cd 4d": 12, "the rest": 1}, "shares_within_0.3_eV_of_the_conduction_band_bottom_percent": {"Cl 3p": 8, "F 2p": 1, "the rest": 91}, "shares_of_the_highest_filled_state_percent": {"Cl 3p": 70, "F 2p": 16, "Cd 4d": 14, "the rest": 1}, "shares_of_the_lowest_empty_state_percent": {"Cl 3p": 6, "the rest": 94}}, "ground_state": {"method": "r²SCAN+rVV10", "program": "our DFT code", "energy_above_hull_meV_per_atom": 40, "magnetic_order": "none"}, "notes_on_the_results": {"notes": ["The highest energy at which Rb 4p holds most of the states is −7.92 eV, and the next band begins 1.25 eV above that.", "The rest of the states lies in shells that aren't named, such as most elements' outer s, or in no orbital, as between the atoms. At the conduction-band bottom it is so large that the named shells are a poor description. Most metals' empty p shells aren't projected on, so their neighbours' counts and shares take in part of that weight."]}, "run_times": {"this_property": ["Our DFT code, r²SCAN+rVV10 single point with density of states (12 atoms, 6×6×6 k-mesh, 13×13×13 k-mesh for the density of states): 2.3 min on 16 vCPUs (Intel Xeon)."]}}